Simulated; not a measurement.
{"formula": "Ba2Ni2Ir", "space_group": "R-3m", "property": "plasma frequency and Fermi velocity", "method": {"name": "r²SCAN+rVV10", "program": "The DFT code and BoltzTraP2 26.3.1", "known_error": "In our tests on 28 metals, its plasma frequencies missed the measured ones by 13% in the median and were mostly too high, most of all in the magnets Fe and FeSn, at 1.7 and 2.6 times the measured."}, "notes": ["BoltzTraP2 interpolated the bands from 169 irreducible k-points. The sums over the Fermi surface are at 300 K, without spin–orbit coupling. The plasma frequency is Drude's, unscreened. All electrons are taken to have one mean free path λ, which isn't calculated. Correlations that make electrons heavier are left out."], "values": {"plasma_frequency_eV": 3.08, "rms_fermi_velocity_1e5_m_per_s": 4.49, "resistivity_times_mean_free_path_1e-16_ohm_m2": 23.8, "lowest_plasma_frequency_eV": 1.47, "highest_plasma_frequency_eV": 3.62, "resistivity_times_mean_free_path_along_best_axis_1e-16_ohm_m2": 17.1, "resistivity_times_mean_free_path_along_worst_axis_1e-16_ohm_m2": 112}, "structure": {"cell": {"a": 4.237, "c": 27.831}, "sites": [["Ba", "6c", 0, 0, 0.422], ["Ni", "6c", 0, 0, 0.3224], ["Ir", "3a", 0, 0, 0]], "relaxed_in": "r²SCAN+rVV10", "starting_structure": "a calculated one from the Alexandria database"}, "ground_state": {"method": "r²SCAN+rVV10", "program": "dft", "energy_above_hull_meV_per_atom": 4, "magnetic_order": "none"}, "notes_on_the_results": {"notes": ["The plasma frequency is 3.62 eV in the ab plane and 1.47 along c, with a root mean square of 3.08. On their own k-mesh, these sums have 0.52 states per eV and atom at the Fermi level.", "The resistivity times λ is 17.1 × 10⁻¹⁶ Ω m² in the ab plane and 112 along c, with a harmonic mean of 23.8."]}, "run_times": {"this_property": ["r²SCAN+rVV10 single point with band energies (5 atoms, 392 k-points, bands at 66 k-points): 12 s on 4 vCPUs (AMD EPYC).", "r²SCAN+rVV10 single point with band energies, 2 runs (5 atoms, 392 k-points): 8 s (bands at 169 k-points) and 13 s (bands at 320 k-points) on 16 vCPUs (AMD EPYC).", "BoltzTraP2, band interpolation and Boltzmann transport, 2 runs (5 atoms, 5 bands): 4 s (66 irreducible k-points) and 4 s (169 irreducible k-points) on 4 vCPUs (AMD EPYC).", "Together these used 6.9 vCPU-minutes."]}}